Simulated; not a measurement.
{"formula": "RbVI3", "space_group": "P6_3cm", "property": "orbital make-up of the electronic states", "method": {"name": "r²SCAN+U+rVV10 (U = 1 eV on V), with Löwdin's projections of the states", "program": "our DFT code", "known_error": "In our tests on eleven compounds of Cr to Ni, VASP's U, which acts on other orbitals than our DFT code's, gave the d states 1 to 9 points more of the valence edge, in one made the lowest empty state another band's, and moved the d states' centre up by up to 0.4 eV and the anion's p down by up to 0.6 in the five where those were compared, while another choice of orbitals often changes a share by 10 to 60% of itself."}, "notes": ["Our DFT code projects the states on free atoms' orbitals, made orthogonal by Löwdin's method, and our own script averages over energy, so counts and shares are approximate.", "A shell's centre is the mean energy of the middle 80% of its filled states, over all its element's atoms, and its marks are the means around their 10% and 90% points. Its count includes its share of the bonds, so a formally empty shell has one too.", "Energies are from the valence-band top, and states are counted down to −17 eV. A shell may have gaps between its marks, so its centre is a mean and needn't be a level. Weight in a distant band can pull a mark far out, and the centre too.", "The U lowers the filled states of the shell that it acts on and raises the empty ones, so these figures depend on its size.", "The shares of the highest filled and the lowest empty state are means over any states that are degenerate with them. Those within 0.3 eV can differ, since a flatter band nearby can outweigh that state.", "The rest of the states lies in shells that aren't named, such as most elements' outer s, or in no orbital, as between the atoms. Most metals' empty p shells aren't projected on, so their neighbours' counts and shares take in part of that weight.", "These states are calculated without spin–orbit coupling, which would split I 5p and Rb 4p.", "The remaining notes are on the crystal's structure and ground state.", "In our tests on five chlorides and bromides, the gap in r²SCAN with a U was up to 1.5 eV too narrow.", "r²SCAN+U+rVV10 can choose the wrong magnetic order, or give one to a crystal that really has none."], "caution": "The crystal's structure or ground state is in some doubt; see the notes after the results.", "structure": {"cell": {"a": 13.767, "c": 6.86}, "sites": [["Rb", "6c", 0.3374, 0, 0], ["V", "2a", 0, 0, 0.1623], ["V", "4b", "1/3", "2/3", 0.3033], ["I", "6c", 0.166, 0, 0.411], ["I", "12d", 0.1683, 0.4995, 0.5541]], "relaxed_in": "r²SCAN+U+rVV10 (U = 1 eV on V)", "starting_structure": "a measured one from the Crystallography Open Database"}, "values": {"filled_shells": {"Rb 4p": {"electrons_per_atom": 6.0, "centre_eV": -10.92, "lower_mark_eV": -11.0, "upper_mark_eV": -10.9}, "V 3d": {"electrons_per_atom": 3.7, "centre_eV": -0.84, "lower_mark_eV": -3.0, "upper_mark_eV": -0.1}, "I 5p": {"electrons_per_atom": 5.5, "centre_eV": -2.2, "lower_mark_eV": -3.6, "upper_mark_eV": -0.9}}, "shares_within_0.3_eV_of_the_valence_band_top_percent": {"V 3d": 77, "I 5p": 22, "the rest": 1}, "shares_within_0.3_eV_of_the_conduction_band_bottom_percent": {"V 3d": 77, "I 5p": 15, "the rest": 8}, "shares_of_the_highest_filled_state_percent": {"V 3d": 72, "I 5p": 27, "the rest": 1}, "shares_of_the_lowest_empty_state_percent": {"V 3d": 78, "I 5p": 13, "the rest": 8}}, "ground_state": {"method": "r²SCAN+U+rVV10", "program": "our DFT code", "energy_above_hull_meV_per_atom": 2, "magnetic_order": "antiferromagnetic"}, "notes_on_the_results": {"notes": ["The highest energy at which Rb 4p holds most of the states is −10.86 eV, and the next band begins 6.30 eV above that.", "The remaining notes are on the crystal's structure and ground state.", "In its magnetic order, a distortion shifts atoms by up to 0.02 Å, which is averaged out in the structure that is given."]}, "run_times": {"this_property": ["Our DFT code, r²SCAN+U+rVV10 single point with density of states (30 atoms, 36 k-points, 200-point k-mesh for the density of states, spin-polarised): 14 min on 16 vCPUs (AMD EPYC)."]}}